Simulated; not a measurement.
{"formula": "Y2Ti2O7", "space_group": "Fd-3m", "property": "relaxed structure and ground state", "method": {"name": "rev-vdW-DF2", "program": "VASP 6.6.1", "in_general": "The crystal is relaxed with density functional theory in VASP, a plane-wave PAW code, using rev-vdW-DF2, a nonlocal van der Waals functional, with spin. DFT starts from a learned potential's guess (PET-MAD or PET-OMat) where that lies near the starting structure, and from the starting structure too where the guess goes far. A few collinear magnetic orders are tried wherever a moment survives, and the relaxation keeps the starting symmetry unless such an order lowers it. All this is at 0 K, for perfectly ordered crystals, without zero-point energy, spin–orbit coupling or a Hubbard U. VASP gives the energies, forces and stresses, and our own optimiser moves the atoms and the cell, with the stress corrected for the finite cutoff."}, "values": {"volume_Å3_per_atom": 11.73, "density_g_per_cm3": 4.96, "formation_energy_eV_per_atom": -3.544, "band_gap_eV": 2.83, "least_direct_gap_eV": 2.84, "magnetic_order": "none"}, "structure": {"origin_choice": 2, "cell": {"a": 10.107}, "sites": [["Y", "16c", 0, 0, 0], ["Ti", "16d", 0.5, 0.5, 0.5], ["O", "8a", 0.125, 0.125, 0.125], ["O", "48f", 0.42, 0.125, 0.125]], "relaxed_in": "rev-vdW-DF2", "starting_structure": "a measured one from the Crystallography Open Database", "before_relaxation": {"space_group": "Fd-3m", "origin_choice": 2, "cell": {"a": 10.099}, "sites": [["Y", "16c", 0, 0, 0], ["Ti", "16d", 0.5, 0.5, 0.5], ["O", "8a", 0.125, 0.125, 0.125], ["O", "48f", 0.4247, 0.125, 0.125]]}}, "measured": ["Measured at 293 K: a = 10.099 Å (Chtoun et al., European Journal of Solid State and Inorganic Chemistry 34, 553, 1997; COD 4030878). The relaxed volume is 0.2% larger. In the measured cell, the relaxed fractional coordinates put every atom within 0.05 Å of its measured place."], "notes_on_the_results": {"notes": ["Relaxed Y₂Ti₂O₇: space group Fd-3m, 22 atoms in the primitive cell, 11.73 Å³ per atom, 4.96 g/cm³", "Neighbours: Y has 8 O (2 at 2.19 and 6 at 2.48 Å, the nearest two 180° apart). Ti has 6 O at 1.96 Å [TiO₆ octahedron, angles 83 to 97°]. O1 has 4 Y at 2.19 Å. O2 has 2 Ti at 1.96 Å (131° apart) and 2 Y at 2.48 Å. The shortest Y–Y distance is 3.57 Å, Y–Ti 3.57 Å and Ti–Ti 3.57 Å.", "Formation energy: −3.544 eV per atom, from hcp Y (space group P6_3/mmc), ω-Ti (space group P6/mmm; rev-vdW-DF2 puts this form 11 meV per atom lower than hcp Ti) and O₂ molecules.", "Magnetism: no moments survive from a start with parallel spins.", "Band gap (rev-vdW-DF2): 2.83 eV, indirect, from X to Γ. The least direct gap is 2.84 eV, at Γ."]}, "run_times": {"this_calculation": ["VASP, rev-vdW-DF2 single point, 2 runs (22 atoms): 75 s (3×3×3 k-mesh, spin-polarised, light settings) and 2.1 min (5×5×5 k-mesh) on 32 vCPUs (Intel Xeon).", "The learned potential PET-OMat, finite-difference Hessian to precondition DFT's relaxation (22 atoms): 9 s on 4 vCPUs (AMD EPYC).", "VASP, rev-vdW-DF2 relaxation (22 atoms, 3×3×3 k-mesh, 3 steps): 2.2 min on 32 vCPUs (Intel Xeon).", "VASP, rev-vdW-DF2 single point with band energies (22 atoms, 4×4×4 k-mesh, bands at 25 k-points): 6.8 min on 32 vCPUs (Intel Xeon).", "Together these used 6.7 vCPU-hours."]}}